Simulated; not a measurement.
{"defect": "interstitial H", "place": "2.0 Å into the amorphous SiO₂ from interface 2, the C face, (000-1), of 4H-SiC under SiO₂", "stack": "SiO₂ on the polar faces of 4H-SiC (model 3)", "series": ["interstitial H in a stack of SiO₂ on the polar faces of 4H-SiC (model 3), by its depth at interface 2, the C face, (000-1), of 4H-SiC under SiO₂"], "model": "The clean cell has 280 atoms and is 11.1 × 11.1 Å in the plane. It repeats 15 Å of 4H-SiC and 12 Å of amorphous SiO₂, with no vacuum. In the plane the 4H-SiC has r²SCAN's lattice constant (a = 3.078 Å). The film is one small, fully bonded network of about 2.2 g/cm³, which stands in for the glass. Interface 1 has 11 Si–O bonds to the film, with one C adatom on a hollow between three Si (the H3 site). Interface 2 has six C–Si and three C–O bonds to the film. The cell is one of 48 networks that were annealed by switching bonds under a model of springs, with eight H atoms on chosen sorts of site. The learned potential PET-MAD relaxed the lowest, and r²SCAN chose among eight for a low energy, a clean gap, a small field in the channel and a usual density. The cell was aged until 47 anneals and pushes with PET-MAD proposed nothing that r²SCAN put 0.01 eV lower. r²SCAN then relaxed its atoms and its period. A real interface has many local structures, and this is only one.", "method": "Plane-wave PAW DFT in our DFT code, with waves that fade out about a cutoff of 510 eV and end at 561, the one k-point (¼, ¼, ¼) and 0.01 eV of Gaussian smearing. The meta-GGA r²SCAN and the screened hybrid HSE06 each relaxed all the atoms, at a fixed lattice. The learned potential PET-MAD, which knows no charge, relaxed 116 starts near this site and proposed 32 forms. Rough neutral single points, and then the relaxed states' orbitals, suggested which charges could be stable with the Fermi level between about -1.6 and 4.7 eV on HSE06's scale below. No charge past ±4 was tried, nor past ±2 in a cell that differs from the clean one only by an O atom or an added H. r²SCAN relaxed the likeliest forms, and some that were built by rule, with the charge +1, 0 or −1. In each charge that it held, it also relaxed any new form among the lowest two that another learned potential found from those forms and 32 or more distortions. That search had two rounds, whose starts and forms are counted together, repeats included. The second had more and other distortions, and handed up to twice as many forms to r²SCAN. HSE06 relaxed the lowest of them and further starts, with the charge +1, 0 or −1. Each charge's lowest state was then solved again, in every functional, with a free spin and a search for lower electronic states. A charge counts only if it stays at the defect. Its periodic images are removed by this study's own solution of Komsa and Pasquarello's model, with a Gaussian charge and a fitted dipole between layers of calculated permittivity, lined up at the far atoms. As a check, HSE06 relaxed each state again in a cell of twice the area, without that search. A layer's band edges are calculated apart, in the same functional on a k-mesh, and lined up by the potential at its inner atoms. They are the bulk material's, and lack a thin layer's confinement, though a monolayer's are those of the lone sheet. A crystal's have r²SCAN's shift from spin–orbit coupling, which nothing else has, and a glass's lie in the tails of its bands. No energy has vibrations or temperature.", "known_errors": "Against 10 measured levels of dangling bonds at Si and SiC under SiO₂, HSE06 was 0.58 eV off on average (28% of the gap). That failed our check, as it did no better between like cases than predicting no change. On Si its +1/0 levels were on average 0.31 eV too low (28%), and its 0/−1 levels 0.13 eV too high (12%). On SiC those of a C adatom over a second-layer C, which may not be the measured centre, were 2.01 eV too high (62%). On the hollow site, which was tried afterwards, its +1/0 level was 0.43 eV too low (13%), and its 0/−1 level 0.92 eV too high (28%). Against 46 measured levels of main-group defects in bulk crystals, placed in the middle of such stacks' channels, HSE06 gave a value for 43, and was 0.13 eV off on average (7% of the gap). That missed our marks, but beat predicting no change between like cases. Against 24 measured levels of transition metals placed likewise, HSE06 was 0.18 eV off on average (13% of the gap). That passed our check. Against 9 measured levels in insulators, which are less surely assigned, HSE06 gave a value for 7, and was 0.54 eV off on average (8% of the insulator's calculated gap), mostly too low. That missed our marks, but beat predicting no change between like cases. Against 36 measured valence offsets at insulators, HSE06 was 0.73 eV off on average (36% of their size), mostly too low. That missed our marks, but beat predicting no change between like cases. HSE06's isotropic hyperfine couplings were a median of 22% from 9 measured ones. That missed our marks, but beat predicting no change between like cases. This stack's HSE06 barrier for holes from 4H-SiC into amorphous SiO₂, at its (0001) face, is 0.30 eV (11%) under the median of 4 laboratories' measurements, which span 1.1 eV. This stack's HSE06 barrier for electrons from the valence edge of 4H-SiC into amorphous SiO₂, at its (0001) face, is 1.05 eV (18%) under one laboratory's measurement. A 4×4 k-mesh moved r²SCAN's formation energies of seven defects by up to 0.03 eV (about 1%) in a stack on Si that is 12 Å wide, and a Si vacancy's by 0.18 eV (about 5%) in one of 11 Å. The search for forms had one round unless the method says two, and it can miss a lower one, above all in a glass. After one round, a harder search put some charge over 0.1 eV lower in r²SCAN in 18 of 70 random defects, by 0.55 eV on average (19% of those formation energies) and up to 1.3. After two, a third round did so in 8 of 50 others, by 0.47 eV on average (23% of those formation energies) and up to 1.0. A state with fewer than two unpaired electrons had our DFT code's light search for lower electronic states, and its standard one lowered none of 180 such states. In 139 defects, VASP's r²SCAN levels on the same structures differed by 0.02 eV on average (0.8% of the first layer's HSE06 gap).", "notes": ["In HSE06 these atoms have left their sites in the clean stack, by up to 2.7 Å: in charge 0, O222 and O266; in charge −1, O222. The energies and levels of such a charge include that rearrangement.", "In HSE06's charge 0 the defect's rebonding has left C15 short of a bond, about 4 Å away and 1.0 Å into the 4H-SiC from interface 2, the C face, (000-1), of 4H-SiC under SiO₂. In charge 0 an unpaired electron is centred there. A carrier on such an atom counts as staying at the defect, but the place given and the model of the images don't follow it there. ", "In HSE06's charge 0 the H is no atom or hydride, but still a proton on an anion, and each electron beyond charge +1 lies on the stack's own atoms beside it.", "The defect may have further levels in its own layer's wider gap, since a charge whose orbital lies in the bands of 4H-SiC can't be kept on it here.", "In charge +1 it lies 0.2 Å into the amorphous SiO₂ from interface 2, the C face, (000-1), of 4H-SiC under SiO₂.", "In charge −1 it lies 0.3 Å into the amorphous SiO₂ from interface 2, the C face, (000-1), of 4H-SiC under SiO₂."], "conventions": "Edges, levels and orbitals count from each functional's own valence edge of 4H-SiC, where that layer comes nearest to the defect. A formation energy has the Fermi level there, and exchanges atoms with H₂ molecules. Atoms keep their numbers in the clean stack. The near atoms' places count from the defect's centre, with z across the layers. Each is at its periodic image nearest that, so a bond may cross the cell's edge. An IAO charge is an atom's charge in our DFT code's intrinsic atomic orbitals. A distortion includes any shift of whole layers against each other, which so small a cell can exaggerate.", "band_edges_eV": {"HSE06": {"4H-SiC": {"valence": 0.0, "conduction": 3.13}, "amorphous SiO₂": {"valence": -2.58, "conduction": 4.89}}, "HISS": {"4H-SiC": {"valence": 0.0, "conduction": 3.67}, "amorphous SiO₂": {"valence": -2.94, "conduction": 5.6}}, "TASK": {"4H-SiC": {"valence": 0.0, "conduction": 2.96}, "amorphous SiO₂": {"valence": -2.37, "conduction": 6.13}}, "r²SCAN": {"4H-SiC": {"valence": 0.0, "conduction": 2.6}, "amorphous SiO₂": {"valence": -2.16, "conduction": 4.21}}, "G₀W₀ from HSE06, in the bulk crystal, on HSE06's scale, with no like correction to the defect's levels": {"known_error": "G₀W₀'s edges aren't shown to be better than the hybrids'. It has no vertex terms or vibrations, its gap of Si is 1.41 eV, or 26% over the 1.12 measured at room temperature, and a start from r²SCAN made seven crystals' gaps 6 to 15% narrower.", "4H-SiC": {"valence": -0.68, "conduction": 3.01}}}, "lowest held charges as the Fermi level rises through the gap of 4H-SiC": {"HSE06": ["+1", "−1"], "HISS": ["+1", "−1"], "TASK": ["+1", "−1"], "r²SCAN": ["+1", "−1"]}, "charge_transition_levels": [{"charges": "+1/0", "eV": {"HSE06": 1.58, "HISS": 1.83, "TASK": 0.61, "r²SCAN": 1.0}, "against 4H-SiC": {"in the gap": ["HSE06", "HISS", "TASK", "r²SCAN"]}, "in_HSE06": {"both_charges_can_be_the_lowest": false, "mass_weighted_distortion_angstrom_root_u": 14.0, "note": "The two charges differ in their bonds, so the distortion and any relaxation energy include that rebonding, which may have a barrier.", "from the edges of 4H-SiC, eV": {"over_valence": 1.58, "under_conduction": 1.55}, "from the edges of amorphous SiO₂, eV": {"over_valence": 4.16, "under_conduction": 3.31}, "eV in a cell of twice the area": 1.59}}, {"charges": "+1/−1", "eV": {"HSE06": 1.0, "HISS": 1.3, "TASK": 0.51, "r²SCAN": 0.52}, "against 4H-SiC": {"in the gap": ["HSE06", "HISS", "TASK", "r²SCAN"]}, "in_HSE06": {"both_charges_can_be_the_lowest": true, "mass_weighted_distortion_angstrom_root_u": 18.0, "note": "The two charges differ in their bonds, so the distortion and any relaxation energy include that rebonding, which may have a barrier.", "from the edges of 4H-SiC, eV": {"over_valence": 1.0, "under_conduction": 2.14}, "from the edges of amorphous SiO₂, eV": {"over_valence": 3.58, "under_conduction": 3.89}, "eV in a cell of twice the area": 1.0}}, {"charges": "0/−1", "eV": {"HSE06": 0.42, "HISS": 0.76, "TASK": 0.41, "r²SCAN": 0.04}, "against 4H-SiC": {"in the gap": ["HSE06", "HISS", "TASK", "r²SCAN"]}, "in_HSE06": {"both_charges_can_be_the_lowest": false, "note": "The two charges differ in their bonds, so the distortion and any relaxation energy include that rebonding, which may have a barrier.", "from the edges of 4H-SiC, eV": {"over_valence": 0.42, "under_conduction": 2.72}, "from the edges of amorphous SiO₂, eV": {"over_valence": 3.0, "under_conduction": 4.47}, "at the fixed atoms of charge 0": {"vertical_level_eV": 2.71, "relaxation_energy_eV": 2.29}, "eV in a cell of twice the area": 0.4}}], "U = E(q+1) + E(q−1) − 2E(q), in eV, by q": {"0": {"HSE06": -1.16, "HISS": -1.08, "TASK": -0.2, "r²SCAN": -0.96}}, "charge_states": [{"charge": "+1", "formation_energy_eV": {"HSE06": -0.62, "HISS": -0.89, "r²SCAN": -0.2}, "in_HSE06": {"net_spin_moment_mu_B": 0, "atoms": [{"atom": "H281", "bonds_angstrom": {"C1": 1.113}, "iao_charge": 0.25}], "new_bonds_angstrom": {"C1–H281": 1.11}, "largest_move_of_a_host_atom_angstrom": {"within 5 Å": 0.23, "beyond": 0.08}, "included_correction_for_periodic_images_eV": 0.12, "near_atoms_angstrom": {"O266": [-1.45, -0.41, -0.09], "H185": [0.98, 0.64, 1.69], "Si201": [-2.04, 1.05, 0.04], "H188": [-1.1, -1.56, 1.69], "O237": [-1.32, 1.94, -1.11], "Si207": [-1.9, -1.69, -0.96], "O222": [-1.55, 1.72, 1.43], "O256": [-0.51, -2.19, -1.56], "C4": [1.01, 0.63, 2.79], "O236": [3.01, -0.1, -0.53], "H189": [1.77, -2.33, 1.63], "C14": [-1.13, -1.58, 2.78], "O258": [0.87, 3.39, -0.29], "Si200": [-0.62, 3.39, -0.96], "Si18": [0.57, -1.1, 3.36], "H281": [-0.31, 3.25, 1.77], "O245": [-3.64, 0.97, 0.16], "C1": [0.22, 3.58, 2.69]}}, "change of HSE06's formation energy in a cell of twice the area, eV": 0.0, "higher_forms_without_the_electronic_search": {"r²SCAN": [{"eV_higher": 0.4, "net_spin_moment_mu_B": 0, "new_bonds_angstrom": {"O222–H281": 0.99}}, {"eV_higher": 0.64, "net_spin_moment_mu_B": 0, "new_bonds_angstrom": {"O222–H281": 0.99}}, {"eV_higher": 0.71, "net_spin_moment_mu_B": 0, "new_bonds_angstrom": {"O251–H281": 1.01}}, {"eV_higher": 0.78, "net_spin_moment_mu_B": 0, "new_bonds_angstrom": {"C4–H281": 1.11}}, {"eV_higher": 1.08, "net_spin_moment_mu_B": 0, "new_bonds_angstrom": {"O222–H281": 0.96}, "broken_bonds_angstrom": {"C15–O222": 3.03}}, {"eV_higher": 1.29, "net_spin_moment_mu_B": 0, "new_bonds_angstrom": {"O222–H281": 0.96}, "broken_bonds_angstrom": {"C15–O222": 2.96}}]}}, {"charge": "0", "formation_energy_eV": {"HSE06": 0.96, "HISS": 0.94, "r²SCAN": 0.8}, "in_HSE06": {"net_spin_moment_mu_B": 1, "atoms": [{"atom": "H281", "bonds_angstrom": {"O222": 0.961}, "iao_charge": 0.41}, {"atom": "C15", "bonds_angstrom": {"Si29": 1.834, "Si30": 1.838, "Si28": 1.85}, "bond_angles_degrees": [115.0, 116.3, 117.0], "iao_charge": -0.83, "iao_charge_in_the_clean_stack": -0.58}, {"atom": "O222", "bonds_angstrom": {"H281": 0.961, "Si201": 1.626}, "bond_angles_degrees": [112.3], "iao_charge": -0.85, "iao_charge_in_the_clean_stack": -0.68}], "new_bonds_angstrom": {"O222–H281": 0.96}, "broken_bonds_angstrom": {"C15–O222": 2.96}, "largest_move_of_a_host_atom_angstrom": {"within 5 Å": 1.88, "beyond": 0.69}, "hirshfeld_spins": {"C15": 0.6}, "hyperfine_couplings_MHz": [{"atom": "C15", "isotope": "C-13", "isotropic": 101.5, "principal_values": [34.4, 34.6, 235.5]}, {"atom": "Si30", "isotope": "Si-29", "isotropic": 34.3, "principal_values": [33.0, 33.6, 36.3]}, {"atom": "Si29", "isotope": "Si-29", "isotropic": 34.1, "principal_values": [33.1, 33.4, 35.7]}, {"atom": "O245", "isotope": "O-17", "isotropic": -25.8, "principal_values": [-35.6, -21.0, -20.9]}], "localised_orbitals": [{"eV": 2.69, "spin": "down", "filling": 0.0, "share_on_the_near_atoms": 0.73, "largest_shares": {"C15": 0.53}}], "included_correction_for_periodic_images_eV": 0.0, "near_atoms_angstrom": {"H281": [0.0, 0.0, 0.0], "O222": [-0.74, 0.31, 0.53], "H185": [1.09, 0.65, 1.72], "Si201": [-1.94, 0.93, -0.37], "H188": [-1.12, -1.54, 1.72], "O256": [-0.68, -2.04, -1.47], "O237": [-1.23, 2.01, -1.34], "O266": [-2.54, -0.23, -1.29], "C4": [1.06, 0.64, 2.81], "O236": [3.07, -0.06, -0.46], "Si207": [-2.27, -1.81, -1.27], "H189": [1.8, -2.32, 1.65], "C14": [-1.12, -1.56, 2.81], "O245": [-3.16, 1.38, 0.57], "O258": [0.87, 3.44, -0.28], "Si18": [0.59, -1.07, 3.37], "Si200": [-0.59, 3.44, -0.96], "C15": [-1.93, 1.42, 3.0], "Si30": [-0.19, 1.9, 3.34], "Si28": [-2.38, -0.33, 3.38], "Si29": [-3.22, 2.66, 3.39]}}, "change of HSE06's formation energy in a cell of twice the area, eV": 0.01, "higher_forms_without_the_electronic_search": {"r²SCAN": [{"eV_higher": 0.11, "net_spin_moment_mu_B": 1, "new_bonds_angstrom": {"O222–H281": 0.97}, "broken_bonds_angstrom": {"C15–O222": 2.86}}, {"eV_higher": 0.49, "net_spin_moment_mu_B": 1, "new_bonds_angstrom": {"O222–H281": 0.96}, "broken_bonds_angstrom": {"C15–O222": 2.43}}, {"eV_higher": 1.52, "net_spin_moment_mu_B": 1, "new_bonds_angstrom": {"H185–H281": 0.74}, "broken_bonds_angstrom": {"C4–H185": 2.24}}]}}, {"charge": "−1", "formation_energy_eV": {"HSE06": 1.38, "HISS": 1.7, "r²SCAN": 0.84}, "in_HSE06": {"net_spin_moment_mu_B": 0, "atoms": [{"atom": "H281", "bonds_angstrom": {"C15": 1.09}, "iao_charge": 0.2}, {"atom": "C15", "bonds_angstrom": {"H281": 1.09, "Si30": 1.858, "Si29": 1.86, "Si28": 1.874}, "bond_angles_degrees": [105.9, 106.3, 108.0, 110.5, 112.8, 112.9], "iao_charge": -1.0, "iao_charge_in_the_clean_stack": -0.58}, {"atom": "O222", "bonds_angstrom": {"Si200": 1.593, "Si201": 1.619}, "bond_angles_degrees": [146.9], "iao_charge": -0.92, "iao_charge_in_the_clean_stack": -0.68}, {"atom": "Si200", "bonds_angstrom": {"O222": 1.593, "O252": 1.607, "O251": 1.613, "O258": 1.621}, "bond_angles_degrees": [103.6, 103.7, 104.9, 109.2, 117.7, 118.2], "iao_charge": 1.84, "iao_charge_in_the_clean_stack": 1.84}, {"atom": "O237", "bonds_angstrom": {"Si201": 1.573, "Si205": 1.733}, "bond_angles_degrees": [145.6], "iao_charge": -0.93, "iao_charge_in_the_clean_stack": -0.91}], "new_bonds_angstrom": {"C15–H281": 1.09, "Si200–O222": 1.59, "Si205–O237": 1.73}, "broken_bonds_angstrom": {"C15–O222": 4.2, "Si200–O237": 4.15}, "largest_move_of_a_host_atom_angstrom": {"within 5 Å": 2.75, "beyond": 0.88}, "included_correction_for_periodic_images_eV": 0.0, "near_atoms_angstrom": {"O266": [-1.58, -0.45, -0.29], "H185": [1.0, 0.58, 1.67], "H188": [-1.14, -1.54, 1.72], "O222": [-1.3, 1.85, -1.3], "O256": [-0.22, -2.42, -1.16], "Si201": [-2.43, 0.75, -0.95], "Si207": [-1.74, -1.93, -0.92], "H281": [-1.94, 1.35, 1.73], "C4": [1.0, 0.6, 2.77], "O236": [3.04, -0.11, -0.53], "H189": [1.75, -2.35, 1.64], "O258": [0.79, 3.3, -0.25], "C14": [-1.15, -1.59, 2.81], "Si200": [-0.66, 3.27, -0.96], "Si18": [0.55, -1.11, 3.36], "O245": [-3.46, 1.2, 0.23], "C15": [-1.95, 1.37, 2.82], "Si30": [-0.24, 1.86, 3.34], "O237": [-3.2, 0.24, -2.22], "Si28": [-2.41, -0.36, 3.37], "O251": [-1.64, 3.91, 0.15], "O252": [-0.43, 4.08, -2.33], "Si205": [-3.31, -1.0, -3.42], "Si29": [-3.25, 2.6, 3.35]}}, "change of HSE06's formation energy in a cell of twice the area, eV": -0.01, "higher_forms_without_the_electronic_search": {"r²SCAN": [{"eV_higher": 0.79, "net_spin_moment_mu_B": 0, "new_bonds_angstrom": {"C15–H281": 1.08, "Si200–O222": 1.77}, "broken_bonds_angstrom": {"C15–O222": 2.93}}, {"eV_higher": 0.84, "net_spin_moment_mu_B": 0, "new_bonds_angstrom": {"C15–H281": 1.08, "Si30–O222": 1.73}, "broken_bonds_angstrom": {"C15–O222": 2.54, "Si30–C45": 2.6}}, {"eV_higher": 1.04, "net_spin_moment_mu_B": 0, "new_bonds_angstrom": {"C15–H281": 1.09}, "broken_bonds_angstrom": {"C15–O222": 2.83}}, {"eV_higher": 1.67, "net_spin_moment_mu_B": 0, "new_bonds_angstrom": {"O222–H281": 0.97}, "broken_bonds_angstrom": {"C15–O222": 2.94}}, {"eV_higher": 2.27, "net_spin_moment_mu_B": 0, "new_bonds_angstrom": {"Si196–H281": 1.45}}, {"eV_higher": 2.58, "net_spin_moment_mu_B": 0, "new_bonds_angstrom": {"Si200–H281": 1.5}}, {"eV_higher": 2.95, "net_spin_moment_mu_B": 0, "new_bonds_angstrom": {"Si18–H281": 1.49}, "broken_bonds_angstrom": {"Si18–C33": 2.93}}, {"eV_higher": 3.34, "net_spin_moment_mu_B": 0, "new_bonds_angstrom": {"Si24–H281": 1.51}, "broken_bonds_angstrom": {"Si24–C39": 2.6}}, {"eV_higher": 3.5, "net_spin_moment_mu_B": 0, "new_bonds_angstrom": {"Si30–H281": 1.54}, "broken_bonds_angstrom": {"Si30–C45": 2.52}}, {"eV_higher": 4.19, "net_spin_moment_mu_B": 0, "new_bonds_angstrom": {"C1–H281": 1.08}, "broken_bonds_angstrom": {"C1–Si197": 2.89}}, {"eV_higher": 4.91, "net_spin_moment_mu_B": 0, "new_bonds_angstrom": {"C4–H281": 1.09}, "broken_bonds_angstrom": {"C4–Si30": 2.68}}]}}], "agreement_of_the_functionals": {"formation_energies_of_one_sign": "3 of 3"}, "run_times": ["r²SCAN relaxation in our DFT code, 36 runs (280 to 281 atoms): 40 to 668 s each on 16 vCPUs (AMD EPYC, AMD EPYC 9755, Intel Xeon).", "search of the defect's forms with the learned potential PET-MAD, 2 runs (281 atoms): 915 to 1,090 s each on 16 vCPUs (AMD EPYC, Intel Xeon).", "r²SCAN single point with a search for lower states in our DFT code, 7 runs (280 to 281 atoms): 90 to 267 s each on 16 vCPUs (AMD EPYC, AMD EPYC 9755, Intel Xeon).", "r²SCAN rough single points on the proposed forms in our DFT code, 8 runs (281 atoms): 63 to 233 s each on 16 vCPUs (AMD EPYC, AMD EPYC 9755, Intel Xeon).", "relaxations with a learned potential, and not DFT, 6 runs (281 atoms): 8 to 20 s each on one shared H100.", "HSE06 relaxation in our DFT code, 4 runs (280 to 281 atoms): 247 to 1,279 s each on 16 vCPUs (AMD EPYC, Intel Xeon).", "HSE06 single point with a search for lower states in our DFT code (280 atoms): 31 s on one H200.", "HSE06 single point with a search for lower states in our DFT code, 4 runs (281 atoms): 438 to 777 s each on 32 vCPUs (AMD EPYC, Intel Xeon).", "HISS single point with a search for lower states in our DFT code, 3 runs (281 atoms): 567 to 1,306 s each on 32 vCPUs (AMD EPYC, Intel Xeon).", "HISS single point with a search for lower states in our DFT code (280 atoms): 70 s on one H200.", "TASK single point with a search for lower states in our DFT code, 4 runs (280 to 281 atoms): 89 to 302 s each on 16 vCPUs (AMD EPYC, Intel Xeon).", "HSE06 relaxation in our DFT code (560 atoms): 70 s on one H200.", "HSE06 relaxation in our DFT code, 3 runs (561 atoms): 32 to 65 s each on one H100."]}